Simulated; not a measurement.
{"formula": "CdS", "space_group": "F-43m", "property": "Pockels effect", "method": {"name": "r²SCAN perturbation theory for χ⁽²⁾, the Raman tensors, the Born charges and the vibrations at Γ, in a clamped cell at 0 K and at low optical frequency", "program": "The DFT code, with our own scripts for combining those by Veithen, Gonze and Ghosez's formula", "known_error": "In our tests on ten bulk crystals with gaps over 1.5 eV in r²SCAN, a main entry was typically 16% from the measured one and 0.6 to 1.3 times it, but three or four times off against films of AlN and GaN, and other entries were rougher."}, "notes": ["r is in Voigt's notation, with x, y and z along a, b and c. Symmetry gives the entries that aren't listed, and all change sign in the inverted crystal.", "Each largest value is over all polarisations of the light and directions of the field. The field's sense, which isn't given, is the one that makes r positive, and its parts' signs follow that.", "A field E changes the refractive index n by −n³rE/2.", "A direction in square brackets is a lattice vector's.", "The remaining notes are on the crystal's structure and ground state.", "The gap in r²SCAN is typically 20 to 30% too narrow, by our tests."], "values": {"largest_r_pm_per_V": 3.93, "largest_n3r_pm_per_V": 50.6, "largest_n3r_over_the_permittivity_along_the_field_pm_per_V": 5.57, "of_the_largest_r": {"light_polarised": "along [111]", "field": "along [111]", "electrons_part_pm_per_V": 2.51, "ions_part_pm_per_V": 1.42, "clamped_permittivity_along_the_field": 9.09, "vibrations_that_give_most": [{"frequency_cm-1": 228, "part_pm_per_V": 1.42, "kinetic_energy": "78% on S and 22% on Cd"}]}, "r_pm_per_V": {"r41": -3.4}, "electrons_parts_pm_per_V": {"r41": -2.17}, "ions_parts_pm_per_V": {"r41": -1.23}, "refractive_index": 2.344}, "measured": ["Measured: refractive index 2.5 (hawleyite, at 589 nm)."], "structure": {"cell": {"a": 5.878}, "sites": [["Cd", "4a", 0, 0, 0], ["S", "4c", 0.25, 0.25, 0.25]], "relaxed_in": "r²SCAN", "starting_structure": "a measured one from the Crystallography Open Database"}, "ground_state": {"method": "r²SCAN", "program": "dft", "energy_above_hull_meV_per_atom": 0, "magnetic_order": "none"}, "notes_on_the_results": {"notes": ["The electrons' response keeps r²SCAN's own gap, which is about 1.5 eV on its k-mesh, though a mesh can miss the band edges. The cell is clamped, as above its acoustic resonances, so the part that a piezoelectric strain adds is left out.", "The product n³r is largest for about the same light and field as r.", "The ratio of n³r to the clamped permittivity along the field is largest for about the same light and field as r."]}, "run_times": {"this_property": ["r²SCAN DFPT Raman tensors and χ⁽²⁾ with their ground state (2 atoms, 6×6×6 k-mesh, 8×8×8 k-mesh for the field's response in a reduced basis): 40 s on 16 vCPUs (AMD EPYC).", "r²SCAN DFPT Γ-point phonons, permittivity and Born charges with their ground state (2 atoms, 7×7×7 k-mesh, 8×8×8 k-mesh for the field's response in a reduced basis): 30 s on 4 vCPUs (AMD EPYC).", "Together these used 13 vCPU-minutes."]}}